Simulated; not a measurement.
{"formula": "LiAlH4", "space_group": "I4_1/a", "property": "electric field gradients and quadrupole couplings", "method": {"name": "r²SCAN+rVV10", "program": "dft", "known_error": "In our tests on 74 crystals, 83 quadrupole couplings of various elements lay typically 10% from the measured ones, and within 25% four times in five, though small ones can be far off."}, "notes": ["The gradients are for atoms at rest. Vzz is the tensor's principal value of largest size. A coupling is the size of eQVzz/h, for the isotope's tabulated quadrupole moment Q (Stone, IAEA, INDC(NDS)-0833, 2021).", "Our tests had no ²H.", "The remaining notes are on the crystal's structure and ground state.", "The gap in r²SCAN+rVV10 is typically 20 to 30% too narrow, by our tests."], "values": {"sites": {"Li": {"Vzz_1e21_V_per_m2": 0.011, "asymmetry": 0.02, "isotope": "7Li", "quadrupole_coupling_size_MHz": 0.011, "highest_NQR_line_MHz": 0.006}, "Al": {"Vzz_1e21_V_per_m2": 1.67, "asymmetry": 0.0, "Vzz_axis": "along c", "isotope": "27Al", "quadrupole_coupling_size_MHz": 5.92, "highest_NQR_line_MHz": 1.78}, "H": {"Vzz_1e21_V_per_m2": 0.88, "asymmetry": 0.17, "isotope": "2H", "quadrupole_coupling_size_MHz": 0.061, "highest_NQR_line_MHz": 0.048}}}, "measured": ["Measured on LiAlH4 (P21/c): quadrupole coupling 3.9 MHz (for Al, for ²⁷Al)."], "structure": {"origin_choice": 2, "cell": {"a": 4.545, "c": 10.203}, "sites": [["Li", "4a", 0, 0.25, 0.125], ["Al", "4b", 0, 0.25, 0.625], ["H", "16f", 0.1745, 0.0036, 0.292]], "relaxed_in": "r²SCAN+rVV10", "starting_structure": "a calculated one from the Materials Project"}, "ground_state": {"method": "r²SCAN+rVV10", "program": "dft", "energy_above_hull_meV_per_atom": 35, "magnetic_order": "none"}, "notes_on_the_results": {"notes": ["By Löwdin's projections, Al's p orbital along the axis of Vzz holds 0.53 electrons, and the two across it 0.63 each on average. These counts move charge from anions to cations, so they compare only between sites with like neighbours, and to about 0.03 electron. In our tests an imbalance of under 0.2 electron followed the gradient poorly.", "The remaining notes are on the crystal's structure and ground state.", "The crystal's relaxation began in space group C2/c with 12 atoms in the primitive cell, and ended within 0.03 Å of the higher symmetry of space group I4_1/a.", "The crystal lies 35 meV per atom above another structure of this formula, one from our own calculations in space group P2_1/c."]}, "run_times": {"this_property": ["r²SCAN+rVV10 single point with electric field gradients (12 atoms, 360 k-points): 4 s on 16 vCPUs (AMD EPYC).", "r²SCAN+rVV10 single point (12 atoms, 360 k-points): 4 s on 16 vCPUs (AMD EPYC).", "Together these used 2.1 vCPU-minutes."]}}